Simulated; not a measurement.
{"formula": "CrRuRh6", "space_group": "P4/mmm", "property": "Bader charges", "method": {"name": "r²SCAN, with Bader's analysis of the density", "program": "our DFT code", "known_error": "In our tests on over 100 crystals, our DFT code's and VASP's mean charges of an element differed by 0.01 e in the median, and by about 0.3 e at most, in perchlorates, where our DFT code's match a calculation with all the electrons."}, "notes": ["A Bader charge is not an oxidation state: in a salt it's usually smaller, and in an alloy it also counts how the atoms share the space.", "Our own script averages the atoms' charges, and gives any maximum of the density on a bond between two like atoms of a non-metal or metalloid to those atoms.", "Electrons between the atoms, as in an electride, count as an atom's unless the density has a maximum there.", "The remaining notes are on the crystal's structure and ground state.", "r²SCAN puts the magnetic metals Cr, Fe and Co too low in energy beside many of their compounds, so one that has been made can seem unstable, most of all where that element is among its competing phases.", "r²SCAN can give a metal moments that are too large, or that the real one lacks, and can choose the wrong order."], "values": {"mean_charges_e": {"Cr": 1.0, "Ru": 0.23, "Rh": -0.21}, "mean_basin_volumes_Å3": {"Cr": 9.7, "Ru": 13.4, "Rh": 14.3}}, "structure": {"cell": {"a": 5.361, "c": 3.798}, "sites": [["Cr", "1a", 0, 0, 0], ["Ru", "1c", 0.5, 0.5, 0], ["Rh", "2f", 0, 0.5, 0], ["Rh", "4k", 0.2516, 0.2516, 0.5]], "relaxed_in": "r²SCAN", "starting_structure": "a calculated one from the Alexandria database"}, "ground_state": {"method": "r²SCAN", "program": "our DFT code", "energy_above_hull_meV_per_atom": 22, "magnetic_order": "antiferromagnetic"}, "run_times": {"this_property": ["Our DFT code, r²SCAN single point with Bader charges (32 atoms, 196 k-points, spin-polarised): 2.2 min on 16 vCPUs (Intel Xeon)."]}}